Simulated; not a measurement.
{"formula": "Sr10(AsO4)6S", "space_group": "P-3", "property": "relaxed structure and formation energy", "method": {"name": "r²SCAN", "program": "dft", "known_error": "On oxides and halides in our tests, it missed measured formation enthalpies by 0.07 eV per atom and volumes by 1% on average. Its competing phases and elements may have used any of our builds. Put on one zero, their energies agreed within 0.13 meV per atom in nine of ten, but about one magnetic run in fifty ended in another state."}, "notes": ["A learned potential took the relaxation's first steps, and DFT finished it. No distortion of lower symmetry was looked for, except any that an order of spins or orbitals brings, so the crystal may be unstable against one.", "The hull is built from a list of measured and predicted phases of these elements, in the same method. Most of those were relaxed by a learned potential and then loosely by DFT, which in a few left the potential's cell as it was.", "A label such as Sr1 counts that element's sites, in the structure's order.", "Our list of phases has no other structure of this formula, so none was compared.", "The gap in r²SCAN is typically 20 to 30% too narrow, by our tests."], "structure": {"cell": {"a": 10.109, "c": 7.326}, "sites": [["Sr", "2d", "1/3", "2/3", 0.0154], ["Sr", "2d", "1/3", "2/3", 0.5207], ["Sr", "6g", 0.0123, 0.2559, 0.7566], ["As", "6g", 0.0279, 0.3985, 0.2539], ["O", "6g", 0.0694, 0.3029, 0.4121], ["O", "6g", 0.1065, 0.3866, 0.0557], ["O", "6g", 0.1165, 0.5885, 0.3], ["O", "6g", 0.1637, 0.6799, 0.7584], ["S", "1a", 0, 0, 0]], "relaxed_in": "r²SCAN", "before_relaxation": {"source": "a guess, made by putting other elements into another crystal's structure, and relaxing or resizing it with learned potentials", "space_group": "P-3", "cell": {"a": 10.144, "c": 7.367}, "sites": [["Sr", "2d", "1/3", "2/3", 0.0155], ["Sr", "2d", "1/3", "2/3", 0.5208], ["Sr", "6g", 0.0108, 0.2555, 0.7567], ["As", "6g", 0.0274, 0.4001, 0.2537], ["O", "6g", 0.069, 0.3043, 0.4103], ["O", "6g", 0.1048, 0.389, 0.0548], ["O", "6g", 0.1165, 0.5897, 0.3007], ["O", "6g", 0.1639, 0.6787, 0.7581], ["S", "1a", 0, 0, 0]]}}, "values": {"formation_energy_eV_per_atom": -2.525, "energy_above_hull_meV_per_atom": 0, "cohesive_energy_eV_per_atom": 5.12, "band_gap_eV": 3.37, "gap_is_direct": true, "least_direct_gap_eV": 3.37, "density_g_per_cm3": 4.46, "volume_Å3_per_atom": 15.81, "magnetic_order": "none", "dimensions_of_bonding": 3, "is_polar": false, "nearest_neighbours_Å": {"As–O": 1.69, "Sr–O": 2.49, "Sr–S": 3.09}, "neighbours": {"Sr1": "9 O (3 at 2.60, 3 at 2.62 and 3 at 2.84 Å)", "Sr2": "6 O (3 at 2.49 and 3 at 2.51 Å) [distorted SrO₆ trigonal prism; 3 more O at 3.39 Å]", "Sr3": "7 O (6 at 2.49 to 2.91 and 1 at 3.30 Å) and 1 S at 3.09 Å [1 more O at 3.76 Å]", "As": "4 O (3 at 1.69 and 1 at 1.70 Å) [AsO₄ tetrahedron, angles 104 to 113°]", "O1": "1 As at 1.69 Å and 4 Sr (2 at 2.56 to 2.58 and 2 at 3.30 to 3.39 Å)", "O2 and O4": "1 As at 1.69 Å and 3 Sr at 2.49 to 2.91 Å", "O3": "1 As at 1.70 Å and 3 Sr (1 at 2.51, 1 at 2.53 and 1 at 2.84 Å)", "S": "6 Sr at 3.09 Å"}, "shortest_distances_of_other_pairs_Å": {"Sr–As": 3.37, "Sr–Sr": 3.62}, "lowest_mixture_of_other_formulas": [{"formula": "Sr3(AsO4)2", "space_group": "R-3m", "share_of_atoms": 0.951, "formation_energy_eV_per_atom": -2.519, "structure_is_from": "the Materials Project"}, {"formula": "SrS", "space_group": "Fm-3m", "share_of_atoms": 0.049, "formation_energy_eV_per_atom": -2.464, "structure_is_from": "the Materials Project"}], "energy_above_that_mixture_meV_per_atom": -9}, "notes_on_the_results": {"notes": ["Through its 9 O, Sr1 shares faces with 2 Sr, edges with 6 Sr and 3 As, and corners with 3 As. Through its 6 O, Sr2 shares faces with 2 Sr, and corners with 6 Sr (Sr–O–Sr 103 to 123°) and 6 As. Through its 7 O and 1 S, Sr3 shares edges with 8 Sr and 2 As, and corners with 3 Sr and 3 As. Through its 4 O, As shares edges with 3 Sr, and corners with 6 Sr.", "The formation energy is relative to fcc Sr (ferromagnetic in r²SCAN, unlike the real metal; the moments lower that metal by about 8 meV per Sr atom), black As (not its usual form), O₂ molecules and orthorhombic S₈.", "The relaxed crystal is itself among the listed phases, one built by analogy with a form of Sr₁₀P₆O₂₄S.", "No moments survive from a start with parallel spins.", "The band gap is direct, at Γ. The valence bands are as high at A, to within 0.01 eV."]}, "run_times": {"relaxation_and_ground_state": ["The learned potential PET-MAD, first guess at the structure, which DFT may not use (41 atoms): 14 s on 4 vCPUs (AMD EPYC).", "r²SCAN single point, 2 runs (41 atoms): 16 s (18 k-points, spin-polarised) and 20 s (80 k-points) on 16 vCPUs (AMD EPYC).", "r²SCAN relaxation (41 atoms, 18 k-points, 4 steps): 13 s on 16 vCPUs (AMD EPYC).", "r²SCAN single point with band energies, 2 runs (41 atoms, 18 k-points): 13 s (bands at 8 k-points) and 15 s (bands at 21 k-points) on 16 vCPUs (AMD EPYC).", "Together these used 21 vCPU-minutes."]}}